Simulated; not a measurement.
{"formula": "BiV5O10", "space_group": "C2/m", "property": "orbital make-up of the electronic states", "method": {"name": "r²SCAN+U (U = 1 eV on V), with Löwdin's projections of the states", "program": "our DFT code", "known_error": "In our tests on eleven compounds of Cr to Ni, VASP's U, which acts on other orbitals than our DFT code's, gave the d states 1 to 9 points more of the valence edge, in one made the lowest empty state another band's, and moved the d states' centre up by up to 0.4 eV and the anion's p down by up to 0.6 in the five where those were compared, while another choice of orbitals often changes a share by 10 to 60% of itself."}, "notes": ["Our DFT code projects the states on free atoms' orbitals, made orthogonal by Löwdin's method, and our own script averages over energy, so counts and shares are approximate.", "A shell's centre is the mean energy of the middle 80% of its filled states, over all its element's atoms, and its marks are the means around their 10% and 90% points. Its count includes its share of the bonds, so a formally empty shell has one too.", "What a shell has below the lowest energy that is counted, as in the 2s bands of N, O and F, is left out, so its count can be short.", "Energies are from the valence-band top, and states are counted down to −12 eV, or −17 for Bi 6s. A shell may have gaps between its marks, so its centre is a mean and needn't be a level. Weight in a distant band can pull a mark far out, and the centre too.", "The U lowers the filled states of the shell that it acts on and raises the empty ones, so these figures depend on its size.", "The shares of the highest filled and the lowest empty state are means over any states that are degenerate with them. Those within 0.3 eV can differ, since a flatter band nearby can outweigh that state.", "The rest of the states lies in shells that aren't named, such as most elements' outer s, or in no orbital, as between the atoms. Most metals' empty p shells aren't projected on, so their neighbours' counts and shares take in part of that weight.", "These states are calculated without spin–orbit coupling, which would split Bi 6p.", "The remaining notes are on the crystal's structure and ground state.", "The crystal's structure is within 0.1 Å of space group I4/m.", "In our tests on oxides, the gap in r²SCAN with a U missed measured ones by 0.5 eV on average, and was about as often too wide as too narrow.", "r²SCAN+U can choose the wrong magnetic order, or give one to a crystal that really has none."], "caution": "The crystal's structure or ground state is in some doubt; see the notes after the results.", "values": {"filled_shells": {"Bi 6s": {"electrons_per_atom": 1.9, "centre_eV": -10.28, "lower_mark_eV": -11.6, "upper_mark_eV": -3.9}, "Bi 6p": {"electrons_per_atom": 1.8, "centre_eV": -3.47, "lower_mark_eV": -7.0, "upper_mark_eV": -0.4}, "V 3d": {"electrons_per_atom": 3.0, "centre_eV": -3.48, "lower_mark_eV": -6.5, "upper_mark_eV": -0.4}, "O 2p": {"electrons_per_atom": 4.9, "centre_eV": -4.59, "lower_mark_eV": -6.5, "upper_mark_eV": -2.7}}, "shares_within_0.3_eV_of_the_valence_band_top_percent": {"V 3d": 77, "O 2p": 16, "Bi 6p": 5, "Bi 6s": 1, "the rest": 2}, "shares_within_0.3_eV_of_the_conduction_band_bottom_percent": {"V 3d": 83, "O 2p": 13, "Bi 6p": 2, "the rest": 2}, "shares_of_the_highest_filled_state_percent": {"V 3d": 79, "O 2p": 16, "Bi 6p": 3, "Bi 6s": 1, "the rest": 1}, "shares_of_the_lowest_empty_state_percent": {"V 3d": 83, "O 2p": 11, "Bi 6p": 4, "the rest": 2}, "other_spins_edge_below_the_valence_band_top_eV": 0.22, "other_spins_edge_above_the_conduction_band_bottom_eV": 1.03, "top_and_bottom_have_opposite_spins": false}, "structure": {"cell": {"a": 13.909, "b": 15.087, "c": 9.811, "beta": 134.84}, "sites": [["Bi", "4g", 0, 0.1112, 0], ["Bi", "4g", 0, 0.3184, 0], ["V", "4i", 0.1472, 0, 0.4769], ["V", "4i", 0.3303, 0, 0.1828], ["V", "8j", 0.1413, 0.4029, 0.4687], ["V", "8j", 0.1439, 0.2007, 0.4719], ["V", "8j", 0.1679, 0.0978, 0.8106], ["V", "8j", 0.1699, 0.2971, 0.81], ["O", "4i", 0.0444, 0, 0.7197], ["O", "4i", 0.2938, 0, 0.9534], ["O", "4i", 0.3339, 0, 0.3805], ["O", "4i", 0.3439, 0, 0.6406], ["O", "8j", 0.04, 0.3966, 0.7034], ["O", "8j", 0.0468, 0.2004, 0.7156], ["O", "8j", 0.1521, 0.3029, 0.3445], ["O", "8j", 0.1549, 0.1037, 0.3475], ["O", "8j", 0.1572, 0.1004, 0.6201], ["O", "8j", 0.1638, 0.3004, 0.6233], ["O", "8j", 0.1962, 0.1043, 0.0456], ["O", "8j", 0.1959, 0.3014, 0.0427]], "relaxed_in": "r²SCAN+U (U = 1 eV on V)", "starting_structure": "a calculated one from the Materials Project"}, "ground_state": {"method": "r²SCAN+U", "program": "our DFT code", "energy_above_hull_meV_per_atom": 7, "magnetic_order": "ferromagnetic", "kind_of_order_is_decided_in_this_method": false}, "notes_on_the_results": {"notes": ["The remaining notes are on the crystal's structure and ground state.", "The crystal's relaxation began in space group P-1 with 64 atoms in the primitive cell, and ended within 0.03 Å of the higher symmetry of space group C2/m.", "The magnetic order is undecided, since the lowest states are too close to rank with confidence.", "The gap depends on the order: in r²SCAN+U and on the same k-points, another state, with opposed spins and no net moment, has a gap that is 0.17 eV wider.", "The electrons with a U may settle in several states, and this is the lowest that a search found in this cell.", "The ground state's band edges weren't searched for again with spin–orbit coupling, so its gap with that may be too wide."]}, "run_times": {"this_property": ["Our DFT code, r²SCAN+U single point with density of states (64 atoms, 4×4×4 k-mesh, 392-point k-mesh for the density of states, spin-polarised): 36 min on 16 vCPUs (AMD EPYC)."]}}